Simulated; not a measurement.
{"formula": "CsErCdTe3", "space_group": "Cmcm", "property": "point defect", "of": {"defect": "In on Cd's site"}, "method": {"name": "r²SCAN+rVV10 supercell at one k-point, searched from several starting structures in PBEsol, corrected for its size, and set against HSE06's band edges", "program": "VASP 6.6.1, with our DFT code for the band edges and the permittivity, and pydefect 0.10.1 for the correction"}, "notes": ["Charges from +1 to −1 were calculated, in a supercell of 48 atoms whose images lie 10.7 Å apart. There, at one mean-value k-point, away from Γ, VASP relaxed eleven defect structures with PBEsol, and then, with r²SCAN+rVV10, the best at each charge that the defect held. A relaxation stops, often at its first step in the second functional, once it is predicted to gain under 4 meV more in the first or 8 meV in the second, and that gain is counted. One that runs out of steps may have up to 50 meV left. The size correction (after Kumagai and Oba) uses a static permittivity of 7.3 to 14.3 by axis.", "Only the nearest neighbours are listed, so longer bonds may be left out.", "The remaining notes are on the crystal's structure and ground state.", "Er is calculated as trivalent, with its 4f electrons held in the core, so their moment and levels are left out. Its PAW file is pslibrary's, regenerated with an added f projector that was set by agreement with VASP.", "The gap in r²SCAN+rVV10 is typically 20 to 30% too narrow, by our tests.", "With spin–orbit coupling a gap in r²SCAN+rVV10 is usually too narrow, so it needn't be nearer the real one than the gap without.", "The ground state's values with spin–orbit coupling are our DFT code's without it, plus the changes that VASP finds in r²SCAN, since our DFT code can't add it with our PAW files that hold 4f electrons in the core."], "caution": "Some of these results are doubtful; see the notes after them.", "values": {"host_band_gap_eV": 2.2, "stable_charges": null, "transition_levels": [{"charges": "+1/0", "above_valence_band_eV": null, "below_conduction_band_eV": null}, {"charges": "0/-1", "above_valence_band_eV": null, "below_conduction_band_eV": null}], "formation_energy_with_fermi_level_at_valence_band_top_eV": {"+1": -0.73, "0": null, "-1": 2.57}, "formation_energy_with_fermi_level_in_mid_gap_eV": null, "growth_for_these_energies": {"favours_the_defect": "most", "chemical_potentials_from_elements_at_0_K_eV": {"In": -0.03, "Cd": -0.31}, "in_equilibrium_with": ["solid CsErTe₂ (structure by analogy)", "solid InTe (structure by analogy)"]}, "unpaired_electrons": {"+1": 0, "0": 1, "-1": 0}}, "structure": {"cell": {"a": 4.465, "b": 16.732, "c": 11.707}, "sites": [["Cs", "4c", 0, 0.2511, 0.25], ["Er", "4a", 0, 0, 0], ["Cd", "4c", 0, 0.5416, 0.25], ["Te", "4c", 0, 0.9362, 0.25], ["Te", "8f", 0, 0.3762, 0.5435]], "relaxed_in": "r²SCAN+rVV10", "starting_structure": "a measured one from the Crystallography Open Database"}, "ground_state": {"method": "r²SCAN+rVV10", "program": "our DFT code", "energy_above_hull_meV_per_atom": 0, "magnetic_order_without_4f_moments": "none"}, "notes_on_the_results": {"notes": ["Aligned by the mean electrostatic potential, HSE06's valence-band top lies 0.21 eV below r²SCAN+rVV10's, and its conduction-band bottom 0.15 eV above r²SCAN+rVV10's, whose gap is 1.84 eV with the supercell's settings. These values leave out spin–orbit coupling, which narrows the ground state's gap by 0.26 eV. The 4f electrons of Er are held in the core, so any band edge, level or trapping that they would bring is left out. Unless it is said below, a deep level stays put while those edges move, so its depth changes by that edge's shift.", "The charges' crossing (+1/−1) lies 1.65 eV above the valence-band top.", "At a charge of +1, it has 4 Te at 2.77 to 2.83 Å, where Cd had 4 Te at 2.78 to 2.85 Å. At a charge of −1, it has 4 Te at 2.90 to 3.12 Å and 1 Er at 3.10 Å, where Cd had 4 Te at 2.78 to 2.85 Å, and lies 0.5 Å off the site. At a charge of 0 the defect has the localised electron. 34% of its orbital is on one In, with 46% in all on four Te nearby. The In's 4 bonds to Te, of 2.77 to 2.83 Å, lengthen by between 0.11 and 0.16 Å.", "The following capture's numbers are only for information, and aren't settled, since the energy of one of its two charges isn't. At a charge of 0 the defect can capture a hole from the valence-band top, which frees 1.51 eV. The atoms then move, by 4.6 amu^½ Å in mass-weighted distance, and give 0.53 eV to phonons, so the emission peaks at 0.98 eV. Of that relaxation, 0.13 eV is the correction for the cell's size, mostly for the ions' polarisation beyond it. The motion and its forces are only those within the cell. By the forces that set off that motion, the phonons' mean energy is 13 meV, and so the Huang–Rhys factor is 39. That makes the band 0.20 eV wide at half its height in the cold, and 0.39 eV at 300 K. The two states' parabolas cross 0.46 eV up, which is the classical barrier to capture without light. Any error in HSE06's gap passes into these energies.", "At a charge of 0 the electron is loosely trapped. In our tests such ones came out up to 1.1 eV deeper than in HSE06, so that charge's energy and levels aren't settled. That charge may be the lowest in mid-gap, so the energy there isn't settled.", "These numbers aren't settled, and are only for information. The charges that came out stable are +1, 0 and −1. With the Fermi level at the valence-band top, the formation energy came out at 0.77 eV at a charge of 0. A localised carrier's energy is from an orbital of the distorted cell without it, and moves with its band edge from r²SCAN to HSE06. Counted from the valence-band top, the runs put the level (+1/0) at 1.51 eV and the level (0/−1) at 1.80 eV. In mid-gap the formation energy came out at 0.37 eV.", "With the Fermi level less than 0.73 eV above the valence-band top its energy is below zero, so it would form until it had pushed the Fermi level back.", "The remaining notes are on the crystal's structure and ground state.", "The ground state's band edges weren't searched for again with spin–orbit coupling, so its gap with that may be too wide."], "on_the_method": {"known_error": "Twenty donors' levels were 0.15 eV from measured ones on average, but the seven deeper than 0.1 eV were 0.4 off and the worst 1.4; formation energies were 0.5 eV off for Schottky and Frenkel pairs, nearly all in halides, and a like calculation of neutral oxygen vacancies was 0.8 eV off."}}, "run_times": {"this_property": ["Our DFT code, r²SCAN single point, 2 runs (12 atoms): 7 s (24 k-points) and 13 s (120 k-points) on 4 vCPUs (AMD EPYC).", "Our DFT code, r²SCAN single point with band energies (12 atoms, 24 k-points, bands at 48 k-points): 9 s on 16 vCPUs (AMD EPYC).", "Our DFT code, r²SCAN single point with band energies, 2 runs (12 atoms): 7 s (24 k-points, bands at 8 k-points) and 11 s (81 k-points, bands at 4 k-points) on 4 vCPUs (AMD EPYC).", "Our DFT code, HSE06 single point with band energies (12 atoms, 24 k-points, bands at 1 k-point): 2.1 min on 16 vCPUs (Intel Xeon).", "Our DFT code, r²SCAN DFPT Γ-point phonons, permittivity and Born charges with their ground state (12 atoms, 48 k-points, 256-point k-mesh for the field's response in a reduced basis): 13 min on 16 vCPUs (Intel Xeon).", "pydefect, finite-size charge corrections, 14 runs: 2 to 4 s each on 4 vCPUs (AMD EPYC), summing to 42 s.", "Its runs, timed or not, include those on the perfect crystal, and any on an element, but not those behind its hull of competing phases."]}}